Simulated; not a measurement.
{"formula": "KNiIrF6", "space_group": "Imma", "property": "refractive index and optical absorption", "method": {"name": "r²SCAN+U by independent particles, moved to HSE06's gap, without excitons, local fields, phonons or spin–orbit coupling", "program": "dft", "known_error": "We have no test on magnets, and in our tests on 54 other crystals with direct gaps over 1.2 eV, it missed the refractive index measured below the gap by 3% on average."}, "notes": ["In a magnet one shift for all transitions is crude, and those within an ion's own shell, which colour many such crystals, are missing. If p, d or f levels of Ir form a band edge, spin–orbit coupling mixes them, which can brighten a weak or forbidden transition, though not one that parity forbids, and can shrink the spread between polarisations.", "Spin–orbit coupling, which is left out, narrows the band gap by an estimated 0.21 eV, and may move the onsets by as much.", "The onsets share the error of HSE06's gap. In our tests on 44 magnetic insulators of 3d metals, HSE06 missed the measured gap, mostly an edge of absorption, by 0.7 eV on average, and was usually too wide.", "Coordinates of k are in the reciprocal axes of the conventional cell.", "The remaining notes are on the crystal's structure and ground state.", "In our tests on five chlorides and bromides, the gap in r²SCAN with a U was up to 1.5 eV too narrow. We have tested no fluoride, whose gap may be several eV too narrow.", "With spin–orbit coupling a gap in r²SCAN+U is usually too narrow, so it needn't be nearer the real one than the gap without.", "r²SCAN+U can choose the wrong magnetic order, or give one to a crystal that really has none."], "values": {"refractive_index_at_long_wavelengths": 1.58, "electronic_permittivity": 2.48, "refractive_index_at_589_nm": 1.6, "refractive_index_at_589_nm_by_polarisation": {"along a": 1.63, "along b": 1.59, "along c": 1.57}, "birefringence_at_long_wavelengths": 0.042, "birefringence_at_589_nm": 0.055, "abbe_number": 40, "onset_of_direct_absorption_at_1_per_μm_eV": 4.24, "onset_above_band_gap_eV": 0.25, "onset_of_direct_absorption_at_10_per_μm_eV": 4.79, "direct_absorption_at_589_nm_per_μm": 0, "efficiency_of_an_ideal_solar_cell_0.5_μm_thick_by_direct_absorption_percent": 0.0}, "structure": {"cell": {"a": 7.109, "b": 7.284, "c": 10.345}, "sites": [["K", "4e", 0, 0.25, 0.6672], ["Ni", "4a", 0, 0, 0], ["Ir", "4c", 0.25, 0.25, 0.25], ["F", "4e", 0, 0.25, 0.341], ["F", "4e", 0, 0.25, 0.9336], ["F", "16j", 0.2057, 0.0375, 0.1309]], "relaxed_in": "r²SCAN+U (U = 2.4 eV on Ni)", "starting_structure": "a calculated one from the Alexandria database"}, "ground_state": {"method": "r²SCAN+U", "program": "dft", "energy_above_hull_meV_per_atom": 61, "magnetic_order": "antiferromagnetic"}, "notes_on_the_results": {"notes": ["Every transition is moved up by 1.65 eV, which makes the least direct gap 3.99 eV, as in HSE06. That is also its band gap.", "The transition across r²SCAN+U's least direct gap, at the zone-boundary point k = (0, 0, 1), is forbidden or nearly so: its Kane energy 2|p|²/m is under 0.01 eV. No transition at that point up to 3.0 eV higher has a mean Kane energy of 1 eV.", "Some polarisation reaches 1 per μm at 4.22 eV, and at 4.86 eV all of them do, a spread of 0.64 eV. By axis, it is first reached at 4.22 eV along a, 4.86 eV along b and 4.81 eV along c.", "Up to 11 eV, the mean ε₂, smoothed by 0.1 eV, has peaks of 1.2 at 4.9 eV, 0.74 at 7.3 eV and 2.6 at 10.1 eV."]}, "run_times": {"this_property": ["HSE06 single point with band energies (18 atoms, 3×3×3 k-mesh, bands at 4 k-points, spin-polarised): 60 s on 16 vCPUs (Intel Xeon).", "r²SCAN+U single point with independent-particle optics (18 atoms, 144 k-points, 72-point k-mesh for the optics, 163 bands, k·p interpolation between the k-points, spin-polarised): 1.9 min on 16 vCPUs (Intel Xeon).", "r²SCAN+U single point with independent-particle optics (18 atoms, 144 k-points, 1 k-point for the optics, 47 empty bands, spin-polarised): 51 s on 16 vCPUs (Intel Xeon).", "Together these used 60 vCPU-minutes."]}}